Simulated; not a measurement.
{"formula": "BaAgAlSn2", "space_group": "I-4m2", "property": "relaxed structure and formation energy", "method": {"name": "r²SCAN", "program": "dft", "known_error": "On alloys and other crystals with few anions or none in our tests, it missed measured formation enthalpies by 0.05 eV per atom and volumes by 1.5% on average. Its competing phases and elements may have used any of our builds. Put on one zero, their energies agreed within 0.13 meV per atom in nine of ten, but about one magnetic run in fifty ended in another state."}, "notes": ["A learned potential took the relaxation's first steps, and DFT finished it. No distortion of lower symmetry was looked for, except any that an order of spins or orbitals brings, so the crystal may be unstable against one.", "The values with spin–orbit coupling rest on a further run, with no atom moved. All the others leave it out.", "The hull is built from a list of measured and predicted phases of these elements, in the same method. Most of those were relaxed by a learned potential and then loosely by DFT, which in a few left the potential's cell as it was.", "In our tests the cohesive energies of 22 transition metals missed by 0.4 eV per atom on average, and a compound carries its elements' errors in proportion.", "The states at the Fermi level are averaged over about 0.1 eV.", "The formation energy is relative to bcc Ba, fcc Ag, fcc Al and grey Sn.", "Our list of phases has no other structure of this formula, so none was compared.", "r²SCAN puts grey tin, the reference for Sn, about 0.1 eV per atom too far below white tin, the metal (against the real difference in Mehl et al., arXiv:2010.07168). So a metal's formation energy can be about 0.1 eV too high for each Sn atom, as our fit to measured intermetallics also finds, with a wide scatter. That changes its energy above the hull only where elemental Sn is a competing phase."], "structure": {"cell": {"a": 4.845, "c": 11.555}, "sites": [["Ba", "2a", 0, 0, 0], ["Ag", "2c", 0, 0.5, 0.25], ["Al", "2d", 0, 0.5, 0.75], ["Sn", "4e", 0, 0, 0.3749]], "relaxed_in": "r²SCAN", "before_relaxation": {"source": "a calculated one from the Alexandria database", "space_group": "I-4m2", "cell": {"a": 4.875, "c": 11.663}, "sites": [["Ba", "2a", 0, 0, 0], ["Ag", "2c", 0, 0.5, 0.25], ["Al", "2d", 0, 0.5, 0.75], ["Sn", "4e", 0, 0, 0.3746]]}}, "values": {"formation_energy_eV_per_atom": -0.391, "energy_above_hull_meV_per_atom": 43, "cohesive_energy_eV_per_atom": 3.4, "band_gap_eV": 0.0, "states_at_fermi_level_per_eV_per_atom": 0.22, "unenhanced_sommerfeld_coefficient_mJ_per_K2_per_mol_of_atoms": 0.52, "density_g_per_cm3": 6.24, "volume_Å3_per_atom": 27.13, "magnetic_order": "none", "formation_energy_with_spin_orbit_eV_per_atom": -0.392, "band_gap_with_spin_orbit_eV": 0.0, "states_at_fermi_level_with_spin_orbit_per_eV_per_atom": 0.22, "dimensions_of_bonding": 3, "is_polar": false, "nearest_neighbours_Å": {"Ag–Sn": 2.82, "Al–Sn": 2.82, "Ba–Sn": 3.72}, "neighbours": {"Ba": "8 Sn at 3.72 Å, 4 Ag at 3.77 Å and 4 Al at 3.77 Å [2 more Sn at 4.33 Å]", "Ag": "4 Sn at 2.82 Å, 4 Al at 3.43 Å and 4 Ba at 3.77 Å", "Al": "4 Sn at 2.82 Å, 4 Ag at 3.43 Å and 4 Ba at 3.77 Å", "Sn": "2 Ag at 2.82 Å, 2 Al at 2.82 Å, 1 Sn at 2.89 Å and 4 Ba at 3.72 Å [1 more Ba at 4.33 Å]"}, "lowest_mixture_of_other_formulas": [{"formula": "BaSn2", "space_group": "P-3m1", "share_of_atoms": 0.6, "formation_energy_eV_per_atom": -0.696, "structure_is_from": "the Materials Project"}, {"formula": "AgAl", "space_group": "Pmmn", "share_of_atoms": 0.4, "formation_energy_eV_per_atom": -0.043, "structure_is_from": "Alexandria"}], "energy_above_that_mixture_meV_per_atom": 43}, "notes_on_the_results": {"notes": ["No moments survive from a start with parallel spins.", "Its electrons could fill whole bands, but these overlap the next by at least 0.83 eV."]}, "run_times": {"relaxation_and_ground_state": ["The learned potential PET-MAD, first guess at the structure, which DFT may not use (5 atoms): 9 s on 4 vCPUs (AMD EPYC).", "r²SCAN single point, 4 runs (5 atoms): from 6 s (243 k-points, light settings) to 11 s (600 k-points) on 4 vCPUs (AMD EPYC), summing to 33 s.", "r²SCAN relaxation (5 atoms, 288 k-points, 4 steps): 8 s on 4 vCPUs (AMD EPYC).", "r²SCAN single point with band energies, 3 runs (5 atoms, 400 k-points): from 8 s (bands at 16 k-points) to 21 s (bands at 153 k-points) on 4 vCPUs (AMD EPYC), summing to 37 s.", "r²SCAN single point with band energies (5 atoms, 400 k-points, bands at 462 k-points): 11 s on 16 vCPUs (AMD EPYC).", "r²SCAN single point with density of states (5 atoms, 147 k-points, 1,176-point k-mesh for the density of states): 14 s on 4 vCPUs (AMD EPYC).", "r²SCAN+SOC single point with density of states (5 atoms, 147 k-points, 1,176-point k-mesh for the density of states): 13 s on 16 vCPUs (AMD EPYC).", "Together these used 13 vCPU-minutes."]}}